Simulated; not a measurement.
{"formula": "SrPt2ZnSi2", "space_group": "P-3m1", "property": "plasma frequency and Fermi velocity", "method": {"name": "r²SCAN", "program": "The DFT code and BoltzTraP2 26.3.1", "known_error": "In our tests on 28 metals, its plasma frequencies missed the measured ones by 13% in the median and were mostly too high, most of all in the magnets Fe and FeSn, at 1.7 and 2.6 times the measured."}, "notes": ["BoltzTraP2 interpolated the bands from 214 irreducible k-points. The sums over the Fermi surface are at 300 K, without spin–orbit coupling. The plasma frequency is Drude's, unscreened. All electrons are taken to have one mean free path λ, which isn't calculated. Correlations that make electrons heavier are left out."], "values": {"plasma_frequency_eV": 6.03, "rms_fermi_velocity_1e5_m_per_s": 9.74, "resistivity_times_mean_free_path_1e-16_ohm_m2": 13.7, "lowest_plasma_frequency_eV": 1.28, "highest_plasma_frequency_eV": 7.33, "resistivity_times_mean_free_path_along_best_axis_1e-16_ohm_m2": 9.35, "resistivity_times_mean_free_path_along_worst_axis_1e-16_ohm_m2": 184}, "structure": {"cell": {"a": 4.201, "c": 7.312}, "sites": [["Sr", "1a", 0, 0, 0], ["Pt", "2d", "1/3", "2/3", 0.3288], ["Zn", "1b", 0, 0, 0.5], ["Si", "2d", "1/3", "2/3", 0.6899]], "relaxed_in": "r²SCAN", "starting_structure": "a calculated one from the Alexandria database"}, "ground_state": {"method": "r²SCAN", "program": "dft", "energy_above_hull_meV_per_atom": 74, "magnetic_order": "none"}, "notes_on_the_results": {"notes": ["The plasma frequency is 7.33 eV in the ab plane and 1.28 along c, with a root mean square of 6.03. On their own k-mesh, these sums have 0.27 states per eV and atom at the Fermi level.", "The resistivity times λ is 9.35 × 10⁻¹⁶ Ω m² in the ab plane and 184 along c, with a harmonic mean of 13.7."]}, "run_times": {"this_property": ["r²SCAN single point with band energies, 2 runs (6 atoms, 450 k-points): 11 s (bands at 94 k-points) and 16 s (bands at 214 k-points) on 4 vCPUs (AMD EPYC).", "r²SCAN single point with band energies (6 atoms, 450 k-points, bands at 320 k-points): 6 s on 16 vCPUs (AMD EPYC).", "BoltzTraP2, band interpolation and Boltzmann transport, 2 runs (6 atoms, 5 bands): 13 s (94 irreducible k-points) and 13 s (214 irreducible k-points) on 4 vCPUs (AMD EPYC).", "Together these used 5.1 vCPU-minutes."]}}